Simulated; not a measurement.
{"formula": "Au8InGe2", "space_group": "C2/m", "property": "Bader charges", "method": {"name": "r²SCAN, with Bader's analysis of the density", "program": "our DFT code", "known_error": "In our tests on over 100 crystals, our DFT code's and VASP's mean charges of an element differed by 0.01 e in the median, and by about 0.3 e at most, in perchlorates, where our DFT code's match a calculation with all the electrons."}, "notes": ["Sites are numbered by element in the order of the structure's list, and are given only where an element's atoms differ by 0.05 e or more.", "A Bader charge is not an oxidation state: in a salt it's usually smaller, and in an alloy it also counts how the atoms share the space.", "Our own script averages the atoms' charges, and gives any maximum of the density on a bond between two like atoms of a non-metal or metalloid to those atoms.", "Electrons between the atoms, as in an electride, count as an atom's unless the density has a maximum there.", "The values leave out spin–orbit coupling."], "caution": "The crystal's structure or ground state is in some doubt; see the notes after the results.", "structure": {"cell": {"a": 18.298, "b": 3.467, "c": 6.751, "beta": 109.69}, "sites": [["Au", "4i", 0.0867, 0, 0.4222], ["Au", "4i", 0.1892, 0, 0.8695], ["Au", "4i", 0.3541, 0, 0.8462], ["Au", "4i", 0.4516, 0, 0.2762], ["In", "2a", 0, 0, 0], ["Ge", "4i", 0.2946, 0, 0.4114]], "relaxed_in": "r²SCAN", "starting_structure": "a calculated one from the Alexandria database"}, "values": {"mean_charges_e": {"Au": -0.23, "In": 0.92, "Ge": 0.44}, "charges_of_unlike_sites_e": {"Au1": -0.27, "Au2": -0.18, "Au3": -0.23, "Au4": -0.22}, "mean_basin_volumes_Å3": {"Au": 19.3, "In": 15.8, "Ge": 15.5}}, "ground_state": {"method": "r²SCAN", "program": "our DFT code", "energy_above_hull_meV_per_atom": 94, "magnetic_order": "none"}, "notes_on_the_results": {"notes": ["The remaining notes are on the crystal's structure and ground state.", "Started from a learned potential's guess instead, DFT relaxes the crystal into another form, with space group C2/m and 20.03 Å³ per atom, which is 17 meV per atom lower, and which the energy above the hull doesn't count."]}, "run_times": {"this_property": ["Our DFT code, r²SCAN single point with Bader charges (11 atoms, 480 k-points): 11 s on 16 vCPUs (AMD EPYC)."]}}